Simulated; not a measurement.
{"material": "amorphous Nb₀.₈Hf₀.₂O₂.₄ on Ge", "family": "amorphous insulators on silicon, germanium and other cubic channels", "design": {"channel": "Ge", "host": "Nb", "guest": "Hf", "share": 0.2, "nitrogen": 0}, "what": "one cell of amorphous Nb₀.₈Hf₀.₂O₂.₄", "formula": "Hf6Nb24O72", "method": "Quenched from the melt with the learned potential PET-MAD, which also gave the vibrations, and relaxed with its cell in r²SCAN (our DFT code). The gap with vibrations is from one snapshot, so its difference from the gap at rest is noisy. A gap is at Γ. It passes over one filled level for every 20 anions, and up to as many empty ones that are spread over fewer than ten atoms. The number of empty levels that are passed over is 0 in r²SCAN, 0 in HSE06, and in dielectric-dependent PBE0 0 at rest and 1 in the snapshot. So those four gaps may not all end on the same level. With no empty level passed over in each, and the same filled ones, the gaps would be 3.25, 4.26, 5.09 and 4.96 eV. Our DFT code is version 0.2.0, and VASP is version 6.6.1, in our patched build r10. PET-MAD gives forces in two ways, as the gradient of its energy and by a quicker direct prediction, which needn't agree with it. This cell was quenched with the gradient, and the glasses in the method's own check against measurements with the direct forces. The optical permittivity is from r²SCAN in VASP.", "check_against_measurements": {"summary": "This method failed its check, against internal photoemission from one group on 12 channels and photoemission from seven groups on silicon. Between channels, a change in the insulator's conduction edge over the channel's valence edge was 0.68 eV off (root mean square), where 0.5 was allowed and predicting no change gives 0.70. A change of insulator was 0.69 eV off for electrons, against 0.64, and 0.87 for holes, against 0.92. Without silica, both were about twice as far off as predicting no change. Against internal photoemission, the conduction edges of insulators other than silica lay 0.5 eV too low on silicon, on average, and 0.5 eV too high on germanium. Barriers for holes were 0.7 eV too high on average, and Al₂O₃'s and HfO₂'s on silicon 0.9 to 2.3 eV too high. Nine of the alloy channels weren't compared, SiGe among them. The channel's gap, which the barrier for electrons subtracts, is unchecked, as are the density, the permittivity and the bonds.", "properties": {}}, "caveats": ["By our own rule, a cell is partly crystallised if its cations' strongest Bragg peak is over half a perfect crystal's. Glassy ones have 0.15 to 0.4 of it, and some lie between.", "The hybrid's gaps of these glasses can miss those of real films by about 2 eV either way. Silica's is 9.9 eV against a measured 8.9 (Afanas'ev and Stesmans, 2000)."], "quench_ps": 13.8, "partly_crystallised": false, "density_g_cm3": 4.433, "optical_permittivity_zz": 3.895, "gap_ev": {"r2scan": 3.251, "hse06": 4.264, "dielectric_dependent_pbe0": 5.089, "dielectric_dependent_pbe0_with_vibrations": 5.192}, "cations": {"Hf": {"anions_around": 5.333, "median_bond_angstrom": 2.038}, "Nb": {"anions_around": 5.292, "median_bond_angstrom": 1.929}}, "largest_force_left_ev_angstrom": 0.052, "structure_from_learned_potential": {"lattice_angstrom": [[11.874, 0.0, 0.0], [0.0, 11.874, 0.0], [0.0, 0.0, 11.874]], "sites_fractional": [["Hf", 0.5081, 0.1291, 0.4029], ["Nb", 0.0242, 0.2462, 0.4232], ["O", 0.4777, 0.2211, 0.7301], ["O", 0.9838, 0.9025, 0.5256], ["Nb", 0.8767, 0.4436, 0.0479], ["O", 0.9918, 0.3495, 0.6723], ["O", 0.2895, 0.6244, 0.8693], ["Nb", 0.0777, 0.5166, 0.3296], ["O", 0.0739, 0.9273, 0.3112], ["O", 0.2562, 0.4758, 0.0342], ["Hf", 0.9658, 0.1588, 0.9873], ["O", 0.0685, 0.0432, 0.9053], ["O", 0.2161, 0.7642, 0.3913], ["O", 0.8727, 0.6326, 0.0299], ["Nb", 0.8558, 0.3585, 0.7455], ["Nb", 0.0476, 0.8485, 0.6568], ["O", 0.0477, 0.4564, 0.0148], ["O", 0.946, 0.8106, 0.7661], ["O", 0.8233, 0.8302, 0.947], ["O", 0.9054, 0.2114, 0.8362], ["Nb", 0.4328, 0.5749, 0.8186], ["O", 0.1291, 0.3856, 0.2424], ["O", 0.6324, 0.0451, 0.804], ["O", 0.6652, 0.1052, 0.4783], ["O", 0.4349, 0.0408, 0.1455], ["O", 0.2397, 0.8918, 0.9315], ["O", 0.3471, 0.8029, 0.5743], ["O", 0.4217, 0.5965, 0.1271], ["Hf", 0.4779, 0.1018, 0.8383], ["O", 0.1118, 0.2392, 0.0171], ["Nb", 0.8392, 0.9382, 0.0663], ["Nb", 0.8817, 0.6696, 0.1944], ["O", 0.7393, 0.2425, 0.7186], ["Nb", 0.7772, 0.1017, 0.7852], ["Nb", 0.3227, 0.9323, 0.0575], ["O", 0.8247, 0.0491, 0.9356], ["O", 0.3109, 0.2623, 0.1332], ["O", 0.8876, 0.2922, 0.0718], ["O", 0.3652, 0.0021, 0.7453], ["Nb", 0.5525, 0.9145, 0.1829], ["Nb", 0.2727, 0.648, 0.1217], ["O", 0.2142, 0.9817, 0.4742], ["O", 0.5009, 0.3638, 0.0773], ["O", 0.6663, 0.6496, 0.4923], ["Nb", 0.5571, 0.5012, 0.0936], ["O", 0.1663, 0.9443, 0.7025], ["O", 0.4842, 0.2664, 0.4956], ["O", 0.5341, 0.1681, 0.9841], ["O", 0.9903, 0.3997, 0.41], ["O", 0.5422, 0.2089, 0.2506], ["Nb", 0.2086, 0.0346, 0.8441], ["O", 0.939, 0.5145, 0.204], ["Nb", 0.1419, 0.5501, 0.9092], ["Nb", 0.3249, 0.9535, 0.5911], ["O", 0.0148, 0.6169, 0.8412], ["O", 0.2027, 0.1767, 0.7683], ["Nb", 0.1825, 0.352, 0.097], ["O", 0.7851, 0.465, 0.6586], ["O", 0.7651, 0.6549, 0.778], ["Nb", 0.0736, 0.8096, 0.4046], ["O", 0.9968, 0.679, 0.3319], ["O", 0.1686, 0.4302, 0.8092], ["O", 0.5455, 0.9811, 0.3196], ["O", 0.9387, 0.048, 0.1142], ["O", 0.4422, 0.024, 0.5273], ["O", 0.5322, 0.6535, 0.7248], ["O", 0.2941, 0.8013, 0.1516], ["Hf", 0.5817, 0.6462, 0.349], ["O", 0.5482, 0.7714, 0.2408], ["Nb", 0.4603, 0.2017, 0.12], ["O", 0.4288, 0.4282, 0.7846], ["O", 0.1484, 0.6693, 0.0262], ["O", 0.2239, 0.0106, 0.167], ["O", 0.194, 0.5907, 0.2413], ["O", 0.6983, 0.9557, 0.1326], ["O", 0.1692, 0.5466, 0.4514], ["O", 0.1191, 0.227, 0.5374], ["O", 0.56, 0.4558, 0.6039], ["O", 0.3389, 0.1184, 0.3446], ["O", 0.1002, 0.1693, 0.307], ["Nb", 0.875, 0.6995, 0.8708], ["Hf", 0.1619, 0.3147, 0.6889], ["Hf", 0.6611, 0.5834, 0.6412], ["O", 0.9092, 0.8227, 0.155], ["O", 0.8567, 0.4366, 0.8854], ["O", 0.7222, 0.4735, 0.0758], ["O", 0.424, 0.6286, 0.4213], ["O", 0.5342, 0.5675, 0.9445], ["O", 0.7904, 0.9181, 0.4072], ["O", 0.828, 0.0181, 0.6622], ["Nb", 0.4542, 0.3418, 0.6292], ["Nb", 0.2978, 0.6525, 0.5096], ["O", 0.3315, 0.0799, 0.9459], ["O", 0.7493, 0.6707, 0.2604], ["Nb", 0.2047, 0.0498, 0.3171], ["O", 0.2991, 0.3573, 0.6059], ["Nb", 0.7993, 0.0332, 0.4951], ["O", 0.9007, 0.1537, 0.4466], ["O", 0.5828, 0.5144, 0.2532], ["O", 0.4706, 0.8752, 0.0379], ["O", 0.3262, 0.5877, 0.6396], ["O", 0.1126, 0.7332, 0.5802]]}, "structure_after_r2scan": {"lattice_angstrom": [[11.744, -0.012, -0.244], [-0.012, 12.496, -0.025], [-0.244, -0.025, 11.372]], "sites_fractional": [["Hf", 0.5347, 0.1092, 0.4075], ["Nb", 0.0417, 0.2877, 0.3833], ["O", 0.4827, 0.23, 0.7381], ["O", 0.9311, 0.0235, 0.5222], ["Nb", 0.8595, 0.4211, 0.0582], ["O", 0.9859, 0.3294, 0.7018], ["O", 0.2961, 0.6078, 0.9245], ["Nb", 0.0892, 0.5352, 0.3383], ["O", 0.0891, 0.9531, 0.3282], ["O", 0.231, 0.4442, 0.0467], ["Hf", 0.9602, 0.1539, 0.0189], ["O", 0.0657, 0.0677, 0.9082], ["O", 0.1887, 0.7611, 0.4], ["O", 0.8552, 0.6435, 0.0216], ["Nb", 0.8393, 0.335, 0.7514], ["Nb", 0.9819, 0.9208, 0.6479], ["O", 0.0111, 0.4416, 0.9863], ["O", 0.9557, 0.8084, 0.7488], ["O", 0.8967, 0.8407, 0.9687], ["O", 0.8834, 0.2059, 0.8696], ["Nb", 0.4237, 0.5605, 0.8243], ["O", 0.1327, 0.3858, 0.2703], ["O", 0.6243, 0.0404, 0.809], ["O", 0.7021, 0.1048, 0.4628], ["O", 0.4536, 0.0247, 0.132], ["O", 0.2326, 0.905, 0.9083], ["O", 0.3218, 0.8117, 0.5837], ["O", 0.4132, 0.5813, 0.1417], ["Hf", 0.476, 0.1092, 0.8378], ["O", 0.1032, 0.245, 0.0341], ["Nb", 0.8675, 0.9273, 0.0965], ["Nb", 0.8745, 0.6562, 0.1887], ["O", 0.7437, 0.2138, 0.7086], ["Nb", 0.7748, 0.0911, 0.8125], ["Nb", 0.3273, 0.9266, 0.0417], ["O", 0.8141, 0.0489, 0.9798], ["O", 0.3211, 0.2365, 0.1463], ["O", 0.8838, 0.283, 0.1051], ["O", 0.356, 0.0196, 0.733], ["Nb", 0.5652, 0.8965, 0.1742], ["Nb", 0.2747, 0.6428, 0.0983], ["O", 0.2363, 0.0212, 0.4788], ["O", 0.4948, 0.3482, 0.1052], ["O", 0.6705, 0.6471, 0.5051], ["Nb", 0.5481, 0.4813, 0.1146], ["O", 0.126, 0.9706, 0.6924], ["O", 0.4948, 0.2412, 0.4993], ["O", 0.544, 0.1746, 0.9858], ["O", 0.9953, 0.4265, 0.4189], ["O", 0.5727, 0.1893, 0.2536], ["Nb", 0.1964, 0.0485, 0.8354], ["O", 0.9353, 0.5118, 0.1929], ["Nb", 0.1172, 0.527, 0.9164], ["Nb", 0.3406, 0.959, 0.5815], ["O", 0.0015, 0.6051, 0.825], ["O", 0.2063, 0.19, 0.7689], ["Nb", 0.1963, 0.3252, 0.1283], ["O", 0.7768, 0.4474, 0.6662], ["O", 0.7711, 0.6645, 0.7741], ["Nb", 0.0506, 0.8154, 0.363], ["O", 0.9879, 0.6562, 0.337], ["O", 0.1761, 0.4438, 0.7928], ["O", 0.5855, 0.9771, 0.3063], ["O", 0.9824, 0.028, 0.1252], ["O", 0.4755, 0.9933, 0.5212], ["O", 0.5392, 0.6293, 0.7453], ["O", 0.2874, 0.7889, 0.1211], ["Hf", 0.5826, 0.647, 0.3546], ["O", 0.5341, 0.7705, 0.2508], ["Nb", 0.4734, 0.1815, 0.1285], ["O", 0.42, 0.4248, 0.7797], ["O", 0.1173, 0.6415, 0.0279], ["O", 0.2373, 0.9953, 0.1628], ["O", 0.1943, 0.5873, 0.2341], ["O", 0.7074, 0.8878, 0.1083], ["O", 0.1797, 0.5608, 0.4723], ["O", 0.1048, 0.2489, 0.5219], ["O", 0.5513, 0.4519, 0.5938], ["O", 0.3685, 0.1043, 0.3294], ["O", 0.1341, 0.1874, 0.2817], ["Nb", 0.892, 0.7066, 0.8635], ["Hf", 0.1607, 0.3191, 0.6846], ["Hf", 0.6632, 0.5698, 0.6506], ["O", 0.9403, 0.8045, 0.2025], ["O", 0.8086, 0.404, 0.8977], ["O", 0.714, 0.4635, 0.1026], ["O", 0.4267, 0.644, 0.4391], ["O", 0.5246, 0.5416, 0.9609], ["O", 0.8303, 0.9859, 0.2767], ["O", 0.8603, 0.998, 0.7295], ["Nb", 0.4561, 0.3356, 0.6192], ["Nb", 0.3007, 0.6659, 0.5233], ["O", 0.3325, 0.0782, 0.9444], ["O", 0.741, 0.6645, 0.2579], ["Nb", 0.2185, 0.0615, 0.307], ["O", 0.3001, 0.3517, 0.5905], ["Nb", 0.8393, 0.0768, 0.4001], ["O", 0.9051, 0.2108, 0.3582], ["O", 0.5738, 0.5087, 0.2805], ["O", 0.4684, 0.8626, 0.0213], ["O", 0.3234, 0.6097, 0.6673], ["O", 0.9911, 0.8262, 0.5131]]}, "run_times": ["r²SCAN and HSE06 on the channel's crystal in our DFT code (8 atoms): 44 s on 16 vCPUs (Intel Xeon).", "melt and quench of the insulator on the channel with PET-MAD, 10 runs (223 atoms): 582 to 1,349 s each on 16 vCPUs (AMD EPYC, Intel Xeon).", "r²SCAN relaxation of the stack in our DFT code, 10 runs (223 atoms): 328 to 590 s each on 16 vCPUs (AMD EPYC, Intel Xeon).", "melt, quench and vibrations of the glass with PET-MAD, on its energy's gradient, 6 runs (102 atoms): 3,603 to 4,443 s each on 4 vCPUs (AMD EPYC).", "r²SCAN relaxation of the glass in our DFT code, 6 runs (102 atoms): 138 to 469 s each on 16 vCPUs (AMD EPYC, Intel Xeon).", "levels of the glass in our DFT code, once with HSE06 and twice with dielectric-dependent PBE0, 6 runs (102 atoms): 282 to 791 s each on 16 vCPUs (AMD EPYC, Intel Xeon)."]}